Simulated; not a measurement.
{"formula": "Ca2Cu3", "space_group": "Cmce", "property": "electric field gradients and quadrupole couplings", "method": {"name": "r²SCAN", "program": "dft", "known_error": "In our tests on 74 crystals, 83 quadrupole couplings of various elements lay typically 10% from the measured ones, and within 25% four times in five, though small ones can be far off."}, "notes": ["The gradients are for atoms at rest. Vzz is the tensor's principal value of largest size. A coupling is the size of eQVzz/h, for the isotope's tabulated quadrupole moment Q (Stone, IAEA, INDC(NDS)-0833, 2021). A site's number counts its element's sites in the structure's order."], "caution": "Some of these results are doubtful; see the notes after them.", "structure": {"cell": {"a": 5.091, "b": 9.877, "c": 7.874}, "sites": [["Ca", "8f", 0, 0.1602, 0.4031], ["Cu", "4a", 0, 0, 0], ["Cu", "8e", 0.25, 0.413, 0.25]], "relaxed_in": "r²SCAN", "starting_structure": "a calculated one from the Alexandria database"}, "values": {"sites": {"Ca": {"Vzz_1e21_V_per_m2": -1.91, "asymmetry": 0.84, "isotope": "43Ca", "quadrupole_coupling_size_MHz": 1.88, "highest_NQR_line_MHz": 0.373}, "Cu1": {"Vzz_1e21_V_per_m2": -4.81, "asymmetry": 0.17, "Vzz_axis": "at 31° to its shortest bond (to Cu)", "isotope": "63Cu", "quadrupole_coupling_size_MHz": 25.6, "highest_NQR_line_MHz": 12.9}, "Cu2": {"Vzz_1e21_V_per_m2": -4.81, "asymmetry": 0.74, "Vzz_axis": "at 39° to its shortest bond (to Cu)", "isotope": "63Cu", "quadrupole_coupling_size_MHz": 25.6, "highest_NQR_line_MHz": 13.9}}}, "ground_state": {"method": "r²SCAN", "program": "dft", "energy_above_hull_meV_per_atom": 10, "magnetic_order": "none"}, "notes_on_the_results": {"notes": ["By Löwdin's projections, Cu1's d orbitals hold 9.78 electrons, and dxy + dx²−y² − (dxz + dyz)/2 − dz² is +0.01, with z along the axis of Vzz; Cu2's d orbitals hold 9.77 electrons, and dxy + dx²−y² − (dxz + dyz)/2 − dz² is +0.01, with z along the axis of Vzz. These counts move charge from anions to cations, so they compare only between sites with like neighbours, and to about 0.03 electron. A positive imbalance makes Vzz more positive, but uneven p orbitals, which aren't counted, often outweigh it.", "At Ca, a coarser mesh of k-points may change the gradient by up to a quarter, or by 0.04 × 10²¹ V/m² where it is small.", "Where the asymmetry is near 1, Vzz's sign and axis say little."]}, "run_times": {"this_property": ["r²SCAN single point with electric field gradients, 2 runs (10 atoms): 17 s (1,120 k-points) and 43 s (2,673 k-points) on 16 vCPUs (AMD EPYC).", "r²SCAN single point (10 atoms, 480 k-points): 53 s on 4 vCPUs (AMD EPYC).", "Together these used 20 vCPU-minutes."]}}